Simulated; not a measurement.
{"formula": "CeAlSi2", "space_group": "P-3m1", "property": "electric field gradients and quadrupole couplings", "method": {"name": "r²SCAN", "program": "dft", "known_error": "In our tests on 74 crystals, none a known magnet or with a U, 83 quadrupole couplings lay typically 10% from the measured ones, but small ones can be far off, and in four salts with nearly degenerate d orbitals Fe's Mössbauer splittings were mostly 1.6 to 3 times too large."}, "notes": ["Spin–orbit coupling is left out, which can move the gradients at and beside Ce. In our tests it moved some heavy elements' by next to nothing, and Bi's in Bi₂Se₃ by over half.", "The gradients are those of the magnetic state, whose order, uneven filling of the orbitals or slight distortion can give a site a gradient or an asymmetry that the structure's symmetry forbids.", "The remaining notes are on the crystal's structure and ground state.", "r²SCAN leaves the 4f electron of trivalent Ce at the Fermi level, which can make an insulator a metal. A partly filled 4f shell has several states in r²SCAN, and a calculation can end in one that is up to 0.1 eV per atom above the lowest.", "r²SCAN can give a metal moments that are too large, or that the real one lacks, and can choose the wrong order."], "caution": "Some of these results are doubtful; see the notes after them.", "values": {"sites": null}, "structure": {"cell": {"a": 4.146, "c": 11.201}, "sites": [["Ce", "2c", 0, 0, 0.1811], ["Al", "2d", "1/3", "2/3", 0.4169], ["Si", "2d", "1/3", "2/3", 0.0065], ["Si", "2d", "1/3", "2/3", 0.6451]], "relaxed_in": "r²SCAN", "starting_structure": "a calculated one from the Materials Project"}, "ground_state": {"method": "r²SCAN", "program": "dft", "energy_above_hull_meV_per_atom": 0, "magnetic_order": "antiferromagnetic", "kind_of_order_is_decided_in_this_method": false}, "notes_on_the_results": {"notes": ["The gradients are for atoms at rest. Vzz is the tensor's principal value of largest size, in 10²¹ V/m², and η its asymmetry. C_Q is the size of eQVzz/h, for ²⁷Al, which has spin 5/2 and Q = +146.6 mb (Stone, IAEA, INDC(NDS)-0833, 2021). A site's number counts its element's sites in the structure's order. None is given as a value, since a gradient at Al didn't settle.", "The gradient at Al didn't settle, since its Vzz of about −0.06 changes by 0.09 on a coarser mesh of k-points.", "Vzz at other sites: Ce +1.49, Si1 −3.19, Si2 −0.10. Vzz at Ce is unsure, since the f shell may be partly filled, and this calculation can't be relied on for which of its orbitals are filled. Vzz at Si2 is unsure, since it changes much with the k-points.", "At another element's site that isn't called unsure, a coarser mesh of k-points may change the gradient by up to a quarter, or by 0.04 × 10²¹ V/m² where it is small.", "The remaining notes are on the crystal's structure and ground state.", "The magnetic order is undecided, since the lowest states are too close to rank with confidence.", "A distortion to a lower symmetry strains the crystal by up to 0.3% and shifts atoms by up to 0.01 Å, which is averaged out in the structure that is given."]}, "run_times": {"this_property": ["r²SCAN single point with electric field gradients, stopped by an error (16 atoms, 528 k-points, spin-polarised): 9.3 min on 16 vCPUs (AMD EPYC).", "r²SCAN single point with electric field gradients, 2 runs (16 atoms, spin-polarised): 7.8 min (270 k-points) and 14 min (528 k-points) on 16 vCPUs (AMD EPYC).", "Together these used 8.2 vCPU-hours."]}}